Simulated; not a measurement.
{"formula": "SrBi5O9", "space_group": "P1", "property": "phonon spectrum", "method": {"name": "harmonic phonons by finite displacements in r²SCAN+rVV10", "program": "Our DFT code for the forces and phonopy 4.13 for the interpolation, with our own scripts for the force constants and sums", "known_error": "In our tests of r²SCAN, 11 of 136 crystals with a measured structure had an imaginary mode, and in 7 crystals whose lowest mode was at 20i to 73i cm⁻¹, VASP's lay within 9 cm⁻¹ of it."}, "notes": ["The force constants are from frozen waves at 8 distinct wavevectors, on a superlattice that is at least 8 Å across.", "The LO–TO splitting is from Born charges and ε∞ found by perturbation theory in our DFT code with PBEsol, on the crystal as relaxed in PBEsol, so the longitudinal modes and the highest frequency are less sure than the rest.", "The optical frequencies at Γ are without the shift of the longitudinal modes.", "The zone's boundary is listed only where a wave doubles the cell.", "The dispersion's lines are in the reciprocal axes of the conventional cell, and run from Γ up to the wave that doubles the primitive cell. A point with * is interpolated, which is least sure for the lowest branches, and can make a real mode imaginary. At ζ = 0 the longitudinal modes have their shift for that direction. On a superlattice under 10 Å across, a low mode with * can be off by half or more, as one was in our test of HfVGe.", "A negative frequency is an imaginary one.", "Wavevectors q are in the reciprocal axes of the conventional cell.", "The vibrations are calculated without spin–orbit coupling, which can shift them with such heavy atoms.", "The remaining notes are on the crystal's structure and ground state.", "Where the moments lie on non-metals, the gap in r²SCAN+rVV10 can be far narrower than a hybrid functional's.", "r²SCAN+rVV10 can choose the wrong magnetic order, or give one to a crystal that really has none."], "caution": "Some of these results are doubtful; see the notes after them.", "structure": {"cell": {"a": 4.06, "b": 6.722, "c": 9.657, "alpha": 81.25, "beta": 77.74, "gamma": 89.13}, "sites": [["Sr", "1a", 0, 0, 0], ["Bi", "1a", 0.1295, 0.4011, 0.653], ["Bi", "1a", 0.3332, 0.1252, 0.33], ["Bi", "1a", 0.5155, 0.4981, 0.9953], ["Bi", "1a", 0.6625, 0.9061, 0.6658], ["Bi", "1a", 0.8094, 0.5855, 0.314], ["O", "1a", -0.0066, 0.3629, 0.8713], ["O", "1a", 0.1844, 0.0665, 0.6827], ["O", "1a", 0.3303, 0.4829, 0.2716], ["O", "1a", 0.4497, 0.1697, 0.1063], ["O", "1a", 0.567, 0.8559, 0.8843], ["O", "1a", 0.5863, 0.5739, 0.6597], ["O", "1a", 0.7641, 0.2659, 0.41], ["O", "1a", 0.8367, 0.9106, 0.2909], ["O", "1a", 0.9124, 0.613, 0.09]], "relaxed_in": "r²SCAN+rVV10", "starting_structure": "a calculated one from the Alexandria database"}, "values": {"has_imaginary_modes": true, "most_imaginary_frequency_cm-1": -68, "most_imaginary_at": "q = (1/2, 0, 1/2)", "highest_frequency_cm-1": 669, "optical_frequencies_at_gamma_cm-1": [37, 50, 52, 56, 63, 68, 76, 86, 92, 99, 107, 123, 132, 135, 138, 147, 158, 174, 175, 195, 215, 229, 233, 254, 273, 280, 289, 296, 318, 326, 338, 363, 377, 383, 417, 446, 481, 513, 529, 549, 589, 655], "highest_longitudinal_frequency_at_gamma_cm-1": 663, "frequencies_at_zone_boundary_cm-1": {"q = (1/2, 0, 1/2)": [-68, 28, 44, 56, 68, 72, 75, 80, 82, 84, 102, 109, 112, 121, 122, 126, 132, 138, 143, 151, 158, 166, 173, 189, 197, 225, 236, 262, 269, 276, 293, 323, 351, 357, 368, 377, 392, 421, 459, 484, 504, 537, 578, 593, 607], "q = (1/2, 0, 0)": [-67, 33, 42, 54, 63, 73, 76, 78, 85, 88, 98, 109, 111, 117, 122, 129, 133, 137, 143, 153, 157, 168, 175, 188, 195, 224, 238, 263, 269, 277, 288, 324, 349, 362, 366, 378, 393, 421, 459, 482, 501, 543, 577, 589, 608], "q = (1/2, 1/2, 0)": [-17, 38, 46, 52, 65, 68, 71, 80, 82, 90, 94, 96, 101, 110, 125, 131, 135, 139, 145, 157, 174, 182, 185, 192, 204, 218, 228, 242, 255, 271, 294, 313, 353, 368, 378, 394, 414, 429, 445, 460, 499, 536, 582, 589, 603], "q = (1/2, 1/2, 1/2)": [10, 40, 43, 53, 61, 66, 69, 79, 82, 86, 92, 97, 106, 110, 122, 131, 135, 142, 152, 158, 170, 178, 182, 186, 208, 220, 228, 244, 256, 271, 292, 311, 354, 369, 377, 393, 418, 427, 444, 462, 499, 533, 583, 590, 602], "q = (0, 0, 1/2)": [19, 23, 37, 40, 43, 47, 54, 64, 71, 78, 83, 92, 98, 107, 128, 136, 139, 150, 157, 160, 172, 175, 196, 226, 230, 240, 256, 270, 291, 296, 301, 321, 325, 342, 364, 377, 383, 418, 446, 478, 514, 542, 587, 625, 669], "q = (0, 1/2, 0)": [27, 38, 42, 50, 53, 59, 60, 64, 79, 81, 92, 95, 101, 104, 120, 122, 130, 132, 146, 163, 178, 182, 198, 220, 242, 248, 256, 258, 279, 297, 305, 306, 331, 352, 385, 393, 417, 431, 460, 474, 511, 538, 553, 597, 636], "q = (0, 1/2, 1/2)": [30, 38, 44, 49, 54, 56, 58, 62, 81, 85, 92, 97, 101, 104, 116, 125, 130, 131, 145, 156, 174, 183, 192, 223, 238, 249, 254, 257, 278, 300, 303, 313, 332, 350, 387, 395, 425, 429, 441, 467, 511, 542, 570, 598, 635]}, "dispersion_cm-1": {"(ζ, 0, 0)": {"ζ = 0": [0, 0, 0, 46, 52, 56, 56, 66, 75, 77, 86, 92, 99, 108, 127, 133, 137, 143, 151, 159, 174, 179, 196, 216, 230, 246, 262, 274, 280, 293, 313, 320, 338, 358, 370, 379, 403, 418, 458, 482, 519, 534, 551, 589, 655], "ζ = 1/4*": [-25, 13, 37, 42, 49, 64, 66, 78, 80, 89, 93, 98, 109, 116, 120, 126, 134, 146, 149, 155, 162, 166, 190, 202, 219, 231, 253, 266, 281, 292, 312, 318, 341, 347, 367, 381, 394, 434, 456, 475, 510, 535, 572, 584, 629], "ζ = 1/2": [-67, 33, 42, 54, 63, 73, 76, 78, 85, 88, 98, 109, 111, 117, 122, 129, 133, 137, 143, 153, 157, 168, 175, 188, 195, 224, 238, 263, 269, 277, 288, 324, 349, 362, 366, 378, 393, 421, 459, 482, 501, 543, 577, 589, 608]}, "(0, ζ, 0)": {"ζ = 0": [0, 0, 0, 39, 50, 52, 56, 63, 68, 77, 86, 93, 99, 107, 123, 133, 136, 139, 148, 158, 174, 176, 196, 222, 232, 238, 256, 274, 288, 292, 298, 325, 328, 347, 367, 381, 403, 418, 448, 481, 513, 532, 549, 589, 655], "ζ = 1/4*": [18, 21, 39, 43, 51, 56, 60, 64, 69, 77, 81, 96, 104, 109, 119, 128, 133, 136, 154, 165, 174, 183, 189, 212, 236, 243, 256, 266, 287, 295, 302, 317, 331, 347, 380, 387, 406, 427, 451, 480, 512, 536, 549, 593, 645], "ζ = 1/2": [27, 38, 42, 50, 53, 59, 60, 64, 79, 81, 92, 95, 101, 104, 120, 122, 130, 132, 146, 163, 178, 182, 198, 220, 242, 248, 256, 258, 279, 297, 305, 306, 331, 352, 385, 393, 417, 431, 460, 474, 511, 538, 553, 597, 636]}, "(0, 0, ζ)": {"ζ = 0": [0, 0, 0, 38, 51, 52, 56, 64, 69, 78, 86, 93, 99, 108, 131, 135, 137, 146, 157, 163, 174, 176, 196, 223, 230, 243, 254, 275, 288, 296, 298, 321, 326, 338, 364, 377, 384, 418, 446, 481, 514, 536, 589, 616, 663], "ζ = 1/4*": [13, 15, 26, 38, 48, 50, 56, 64, 70, 78, 85, 92, 98, 107, 129, 136, 138, 147, 157, 162, 172, 177, 196, 224, 230, 241, 255, 273, 290, 296, 299, 321, 326, 340, 364, 377, 384, 418, 447, 480, 514, 539, 588, 620, 666], "ζ = 1/2": [19, 23, 37, 40, 43, 47, 54, 64, 71, 78, 83, 92, 98, 107, 128, 136, 139, 150, 157, 160, 172, 175, 196, 226, 230, 240, 256, 270, 291, 296, 301, 321, 325, 342, 364, 377, 383, 418, 446, 478, 514, 542, 587, 625, 669]}}, "density_of_states": {"bin_width_cm-1": 40, "percent_of_modes": [4, 14, 13, 12, 8, 5, 7, 6, 4, 6, 4, 4, 3, 2, 4, 2, 0], "percent_imaginary": 1.6}, "mean_frequency_cm-1": null, "zero_point_energy_meV_per_atom": null, "vibrational_entropy_J_per_K_mol_atoms": null, "isochoric_heat_capacity_J_per_K_mol_atoms": null}, "ground_state": {"method": "r²SCAN+rVV10", "program": "our DFT code", "energy_above_hull_meV_per_atom": 95, "magnetic_order": "antiferromagnetic", "kind_of_order_is_decided_in_this_method": false}, "notes_on_the_results": {"notes": ["There are imaginary modes at 3 of the 8 wavevectors that were calculated. The lowest calculated mode is 68i cm⁻¹ at q = (1/2, 0, 1/2). It has 68% of its kinetic energy on O and 31% on Bi. O moves furthest. So the crystal would distort at 0 K, unless zero-point motion prevents it. Heat can make such a structure stable, which harmonic phonons can't show.", "The sums over the modes don't count as values, since they need every mode to be real. With every imaginary mode, which is 1.6% of all, taken as a real one of the same size, the sums over the zone give a mean frequency of 238 cm⁻¹, a zero-point energy of 44.3 meV per atom, and at 298 K an entropy of 31.0 and a heat capacity of 21.6 J/(K·mol of atoms). The lowest gap in the spectrum runs from 484 to 499 cm⁻¹.", "The forces are those of its calculated antiferromagnetic order at 0 K.", "The remaining notes are on the crystal's structure and ground state.", "Learned potentials relaxed some other structures of this formula and put them higher, and DFT didn't calculate them, so one may still be lower.", "The magnetic order is undecided, since the lowest states are too close to rank with confidence.", "The gap depends on the order: in r²SCAN+rVV10 and on the same k-points, another state, with a net moment of 1.0 μB per formula unit, has a gap that is 0.34 eV narrower.", "The ground state's band edges weren't searched for again with spin–orbit coupling, so its gap with that may be too wide."]}, "run_times": {"this_property": ["Our DFT code, r²SCAN+rVV10 single point, 424 runs (spin-polarised): from 67 s (30 atoms, 120 k-points) to 9.6 min (60 atoms, 60 k-points) on 16 vCPUs, summing to 31 h.", "Our DFT code, PBEsol single point (30 atoms, 24 k-points, spin-polarised): 22 s on 16 vCPUs (AMD EPYC).", "Our DFT code, PBEsol relaxation, 3 runs (30 atoms, spin-polarised): from 34 s (48 k-points, 2 steps) to 85 s (48 k-points, 11 steps) on 16 vCPUs (AMD EPYC), summing to 2.9 min.", "Our DFT code, PBEsol single point with band energies, 3 runs (30 atoms, 96 k-points, spin-polarised): from 69 s (bands at 45 k-points) to 2.2 min (bands at 177 k-points) on 16 vCPUs (AMD EPYC), summing to 4.9 min.", "Our DFT code, PBEsol DFPT permittivity and Born charges with their ground state, 2 runs (30 atoms, spin-polarised): 67 min (96 k-points) and 82 min (360 k-points) on 32 vCPUs.", "phonopy, phonon spectrum and thermal properties from given force constants (15 atoms): 5 s on 4 vCPUs (AMD EPYC).", "phonopy, phonon density of states from given force constants (15 atoms): 3 s on 4 vCPUs (AMD EPYC).", "phonopy, phonon dispersion from given force constants (15 atoms): 1 s on 4 vCPUs (AMD EPYC).", "Together these used 582 vCPU-hours."]}}